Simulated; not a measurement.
{"material": "NiAl(110) on NiSi(011) (MnP structure)", "family": "metal films on silicides and a germanide", "design": {"metal": "NiAl(110)", "substrate": "NiSi(011)"}, "interface": "NiAl(110) on NiSi(011) (MnP structure)", "metal_structure": "caesium chloride", "model": "A clean film on a clean face, at 0 K. It is strained to a common cell with at least six of its atoms to a layer, and never to a smaller one or a multiple of that, even where the two lattices match, so it usually meets the face at many different sites. The work of adhesion is the work to part them, or twice the metal's surface energy if that is less. The contact angle follows from it by the Young–Dupré equation.", "method": "r²SCAN+rVV10 with PAW at 450 eV, in the DFT code. The learned potential PET-MAD searched for the face's reconstruction and the film's placing, and DFT relaxed the lowest that it found, with the ceramic's lower half held and the film's outer layers rigid. There is no dipole correction. Each material's crystal and surface energy, and an insulator's band edges, were calculated once beforehand, and aren't among this design's timed runs.", "check_against_measurements": {"summary": "No measurement of wetting was found for these crystals, so the values are unchecked. On insulating oxides and halides, the same method's changes were 0.73 J/m² off, against 0.84 for predicting none.", "properties": {}}, "warnings": ["The film is perfectly ordered, and none of its elements is let gather at a face. Its contact angle is only formal."], "work_of_adhesion_J_per_m2": 2.81, "work_to_part_J_per_m2": 2.81, "work_to_part_before_sides_relax_J_per_m2": 3.21, "work_to_part_by_PET_MAD_J_per_m2": 2.34, "given_back_as_sides_relax_J_per_m2": {"film": 0.22, "ceramic": 0.19}, "contact_angle_degrees": 66, "metal_surface_energy_J_per_m2": 2.0, "ceramic_surface_energy_mean_of_both_faces_J_per_m2": 1.97, "first_layer_above_highest_ceramic_atom_angstrom": 1.7, "first_layer_to_nearest_ceramic_atom": {"Al–Si": {"least_angstrom": 2.39, "mean_angstrom": 2.56, "film_atoms": 11, "film_atoms_near_the_least": 10, "near_means_within_angstrom": 0.35}, "Al–Ni": {"least_angstrom": 2.58, "mean_angstrom": 2.77, "film_atoms": 11, "film_atoms_near_the_least": 11, "near_means_within_angstrom": 0.35}, "Ni–Si": {"least_angstrom": 2.2, "mean_angstrom": 2.38, "film_atoms": 11, "film_atoms_near_the_least": 10, "near_means_within_angstrom": 0.35}, "Ni–Ni": {"least_angstrom": 2.6, "mean_angstrom": 2.81, "film_atoms": 11, "film_atoms_near_the_least": 9, "near_means_within_angstrom": 0.35}}, "in_the_top_angstrom_of_a_cell_of_the_bare_face": "2 Si and 4 Ni", "area_angstrom2": 132.3, "film_principal_strains": [0.0462, -0.0046], "angle_as_laid_between_film_shortest_in_plane_bond_and_face_shortest_repeat_degrees": 43.6, "k_mesh": [3, 3, 1], "crystals": ["NiSi is indexed in Pnma, with a = 5.106 Å, b = 3.337 Å, c = 5.549 Å, as DFT relaxed it. It started from the Crystallography Open Database's entry 2300558, which PET-MAD relaxed first.", "NiAl is indexed in Pm-3m, with a = 2.857 Å, as DFT relaxed it. It started from the Crystallography Open Database's entry 9008802, which PET-MAD relaxed first."], "structure_relaxed_by_PET_MAD": {"cell_angstrom": [[10.213, 6.475, 0.0], [-10.213, 6.475, 0.0], [0.0, 0.0, 26.172]], "elements": ["Si", "Si", "Si", "Si", "Si", "Si", "Si", "Si", "Ni", "Ni", "Ni", "Ni", "Ni", "Ni", "Ni", "Ni", "Ni", "Ni", "Ni", "Ni", "Ni", "Ni", "Ni", "Ni", "Si", "Si", "Si", "Si", "Si", "Si", "Si", "Si", "Si", "Si", "Si", "Si", "Si", "Si", "Si", "Si", "Ni", "Ni", "Ni", "Ni", "Ni", "Ni", "Ni", "Ni", "Ni", "Ni", "Ni", "Ni", "Ni", "Ni", "Ni", "Ni", "Si", "Si", "Si", "Si", "Si", "Si", "Si", "Si", "Si", "Si", "Si", "Si", "Si", "Si", "Si", "Si", "Ni", "Ni", "Ni", "Ni", "Ni", "Ni", "Ni", "Ni", "Ni", "Ni", "Ni", "Ni", "Ni", "Ni", "Ni", "Ni", "Si", "Si", "Si", "Si", "Si", "Si", "Si", "Si", "Al", "Al", "Al", "Al", "Al", "Al", "Al", "Al", "Al", "Al", "Al", "Ni", "Ni", "Ni", "Ni", "Ni", "Ni", "Ni", "Ni", "Ni", "Ni", "Ni", "Al", "Al", "Al", "Al", "Al", "Al", "Al", "Al", "Al", "Al", "Al", "Ni", "Ni", "Ni", "Ni", "Ni", "Ni", "Ni", "Ni", "Ni", "Ni", "Ni", "Al", "Al", "Al", "Al", "Al", "Al", "Al", "Al", "Al", "Al", "Al", "Ni", "Ni", "Ni", "Ni", "Ni", "Ni", "Ni", "Ni", "Ni", "Ni", "Ni", "Al", "Al", "Al", "Al", "Al", "Al", "Al", "Al", "Al", "Al", "Al", "Ni", "Ni", "Ni", "Ni", "Ni", "Ni", "Ni", "Ni", "Ni", "Ni", "Ni"], "positions_angstrom": [[-1.682, 9.286, 5.5], [3.425, 2.811, 5.5], [3.425, 9.286, 5.5], [-1.682, 2.811, 5.5], [9.345, 6.049, 5.501], [4.239, 6.049, 5.501], [-5.974, 6.049, 5.501], [-0.868, 6.049, 5.501], [-5.103, 7.994, 6.281], [0.003, 1.52, 6.281], [0.003, 7.994, 6.281], [5.11, 7.994, 6.281], [-2.553, 11.231, 6.278], [2.553, 4.756, 6.278], [2.553, 11.231, 6.278], [-2.553, 4.756, 6.278], [-0.064, 10.596, 6.485], [5.042, 4.122, 6.485], [-5.17, 4.122, 6.485], [-0.064, 4.122, 6.485], [-2.487, 7.359, 6.486], [-7.593, 7.359, 6.486], [2.62, 7.359, 6.486], [7.726, 7.359, 6.486], [6.036, 6.051, 7.211], [0.93, 6.051, 7.211], [-9.283, 6.051, 7.211], [-4.177, 6.051, 7.211], [-3.479, 9.289, 7.211], [1.627, 2.815, 7.211], [1.627, 9.289, 7.211], [-3.479, 2.815, 7.211], [-1.606, 10.757, 8.248], [3.5, 4.282, 8.248], [-6.713, 4.282, 8.248], [-1.606, 4.282, 8.248], [-0.946, 7.519, 8.248], [-6.053, 7.519, 8.248], [4.16, 7.519, 8.248], [-0.946, 1.044, 8.248], [-5.066, 9.448, 8.989], [0.041, 2.973, 8.989], [0.041, 9.448, 8.989], [5.147, 9.448, 8.989], [7.619, 6.211, 8.989], [2.513, 6.211, 8.989], [-7.7, 6.211, 8.989], [-2.594, 6.211, 8.989], [-0.051, 12.149, 9.318], [5.089, 5.647, 9.316], [-5.112, 5.655, 9.296], [-0.04, 5.661, 9.35], [-2.522, 8.884, 9.336], [2.579, 2.412, 9.339], [2.557, 8.88, 9.32], [-2.516, 2.398, 9.346], [-4.137, 7.555, 10.17], [0.973, 1.081, 10.202], [0.928, 7.566, 10.187], [6.061, 7.545, 10.196], [6.756, 4.339, 10.14], [1.586, 4.344, 10.122], [1.6, 10.833, 10.038], [-3.435, 4.343, 10.094], [-0.975, 9.153, 11.114], [-6.028, 9.106, 11.064], [4.156, 9.075, 10.996], [-0.922, 2.653, 11.118], [8.565, 6.026, 11.114], [3.468, 5.965, 11.055], [-6.698, 5.984, 11.016], [-1.576, 5.968, 11.142], [5.141, 4.626, 11.792], [0.06, 4.628, 12.009], [-0.0, 11.139, 11.753], [-5.06, 4.635, 11.669], [-2.609, 7.867, 12.031], [-7.569, 7.814, 12.164], [2.469, 7.885, 11.997], [7.578, 7.923, 12.02], [-2.519, 10.495, 12.272], [2.662, 3.994, 12.1], [2.663, 10.424, 11.95], [-2.475, 3.959, 12.186], [-0.015, 7.291, 12.301], [-5.126, 7.21, 12.242], [4.937, 7.268, 12.277], [0.025, 0.707, 12.268], [-4.344, 9.236, 12.865], [0.95, 2.702, 12.714], [0.876, 9.418, 12.794], [5.812, 9.3, 12.726], [6.71, 5.993, 12.746], [1.753, 5.945, 12.892], [-8.449, 5.798, 12.712], [-3.442, 5.822, 12.789], [7.09, 9.328, 14.752], [0.276, 12.306, 14.661], [-0.551, 16.485, 14.585], [4.075, 8.74, 14.525], [3.308, 12.943, 14.581], [2.306, 16.982, 14.645], [5.975, 13.546, 14.734], [5.067, 17.643, 14.54], [8.76, 14.016, 14.449], [-2.307, 11.606, 14.718], [1.363, 8.045, 14.714], [-4.161, 13.507, 14.643], [-0.466, 9.898, 14.63], [-1.437, 14.031, 14.617], [3.237, 6.434, 14.623], [2.207, 10.667, 14.512], [1.287, 14.605, 14.637], [5.178, 10.993, 14.408], [4.202, 15.254, 14.494], [7.813, 11.687, 14.722], [7.048, 15.792, 14.744], [10.544, 12.306, 14.657], [-2.804, 13.75, 16.649], [0.919, 10.228, 16.626], [-0.047, 14.356, 16.643], [-5.589, 13.172, 16.64], [3.693, 10.82, 16.551], [2.758, 14.948, 16.609], [6.424, 11.401, 16.645], [5.524, 15.54, 16.638], [9.245, 12.007, 16.672], [-1.849, 9.628, 16.69], [12.042, 12.568, 16.646], [5.521, 9.03, 16.632], [-0.957, 11.986, 16.685], [8.359, 9.666, 16.683], [2.776, 8.469, 16.626], [1.836, 12.601, 16.6], [0.901, 16.718, 16.623], [4.587, 13.178, 16.671], [3.698, 17.298, 16.602], [7.413, 13.775, 16.628], [-3.763, 11.387, 16.646], [10.171, 14.329, 16.643], [6.934, 9.346, 18.651], [0.435, 12.29, 18.651], [-0.493, 16.41, 18.651], [4.149, 8.758, 18.651], [3.221, 12.878, 18.651], [2.292, 16.998, 18.651], [6.006, 13.467, 18.651], [5.077, 17.587, 18.651], [8.791, 14.055, 18.651], [-2.35, 11.701, 18.651], [1.364, 8.169, 18.651], [-4.207, 13.467, 18.651], [-0.493, 9.935, 18.651], [-1.422, 14.055, 18.651], [3.221, 6.403, 18.651], [2.292, 10.524, 18.651], [1.364, 14.644, 18.651], [5.078, 11.112, 18.651], [4.149, 15.233, 18.651], [7.863, 11.701, 18.651], [6.934, 15.821, 18.651], [10.648, 12.29, 18.651], [-2.814, 13.761, 20.672], [0.9, 10.229, 20.672], [-0.029, 14.35, 20.672], [-5.6, 13.172, 20.672], [3.685, 10.818, 20.672], [2.756, 14.938, 20.672], [6.47, 11.406, 20.672], [5.542, 15.527, 20.672], [9.255, 11.995, 20.672], [-1.886, 9.641, 20.672], [12.041, 12.584, 20.672], [5.542, 9.052, 20.672], [-0.957, 11.995, 20.672], [8.327, 9.641, 20.672], [2.756, 8.464, 20.672], [1.828, 12.584, 20.672], [0.9, 16.704, 20.672], [4.613, 13.172, 20.672], [3.685, 17.293, 20.672], [7.398, 13.761, 20.672], [-3.743, 11.407, 20.672], [10.184, 14.35, 20.672]]}, "structure_relaxed_by_DFT": {"cell_angstrom": [[10.213, 6.475, 0.0], [-10.213, 6.475, 0.0], [0.0, 0.0, 26.172]], "elements": ["Si", "Si", "Si", "Si", "Si", "Si", "Si", "Si", "Ni", "Ni", "Ni", "Ni", "Ni", "Ni", "Ni", "Ni", "Ni", "Ni", "Ni", "Ni", "Ni", "Ni", "Ni", "Ni", "Si", "Si", "Si", "Si", "Si", "Si", "Si", "Si", "Si", "Si", "Si", "Si", "Si", "Si", "Si", "Si", "Ni", "Ni", "Ni", "Ni", "Ni", "Ni", "Ni", "Ni", "Ni", "Ni", "Ni", "Ni", "Ni", "Ni", "Ni", "Ni", "Si", "Si", "Si", "Si", "Si", "Si", "Si", "Si", "Si", "Si", "Si", "Si", "Si", "Si", "Si", "Si", "Ni", "Ni", "Ni", "Ni", "Ni", "Ni", "Ni", "Ni", "Ni", "Ni", "Ni", "Ni", "Ni", "Ni", "Ni", "Ni", "Si", "Si", "Si", "Si", "Si", "Si", "Si", "Si", "Al", "Al", "Al", "Al", "Al", "Al", "Al", "Al", "Al", "Al", "Al", "Ni", "Ni", "Ni", "Ni", "Ni", "Ni", "Ni", "Ni", "Ni", "Ni", "Ni", "Al", "Al", "Al", "Al", "Al", "Al", "Al", "Al", "Al", "Al", "Al", "Ni", "Ni", "Ni", "Ni", "Ni", "Ni", "Ni", "Ni", "Ni", "Ni", "Ni", "Al", "Al", "Al", "Al", "Al", "Al", "Al", "Al", "Al", "Al", "Al", "Ni", "Ni", "Ni", "Ni", "Ni", "Ni", "Ni", "Ni", "Ni", "Ni", "Ni", "Al", "Al", "Al", "Al", "Al", "Al", "Al", "Al", "Al", "Al", "Al", "Ni", "Ni", "Ni", "Ni", "Ni", "Ni", "Ni", "Ni", "Ni", "Ni", "Ni"], "positions_angstrom": [[-1.682, 9.286, 5.5], [3.425, 2.811, 5.5], [3.425, 9.286, 5.5], [-1.682, 2.811, 5.5], [9.345, 6.049, 5.501], [4.239, 6.049, 5.501], [-5.974, 6.049, 5.501], [-0.868, 6.049, 5.501], [-5.103, 7.994, 6.281], [0.003, 1.52, 6.281], [0.003, 7.994, 6.281], [5.11, 7.994, 6.281], [-2.553, 11.231, 6.278], [2.553, 4.756, 6.278], [2.553, 11.231, 6.278], [-2.553, 4.756, 6.278], [-0.064, 10.596, 6.485], [5.042, 4.122, 6.485], [-5.17, 4.122, 6.485], [-0.064, 4.122, 6.485], [-2.487, 7.359, 6.486], [-7.593, 7.359, 6.486], [2.62, 7.359, 6.486], [7.726, 7.359, 6.486], [6.036, 6.051, 7.211], [0.93, 6.051, 7.211], [-9.283, 6.051, 7.211], [-4.177, 6.051, 7.211], [-3.479, 9.289, 7.211], [1.627, 2.815, 7.211], [1.627, 9.289, 7.211], [-3.479, 2.815, 7.211], [-1.606, 10.757, 8.248], [3.5, 4.282, 8.248], [-6.713, 4.282, 8.248], [-1.606, 4.282, 8.248], [-0.946, 7.519, 8.248], [-6.053, 7.519, 8.248], [4.16, 7.519, 8.248], [-0.946, 1.044, 8.248], [-5.066, 9.448, 8.989], [0.041, 2.973, 8.989], [0.041, 9.448, 8.989], [5.147, 9.448, 8.989], [7.619, 6.211, 8.989], [2.513, 6.211, 8.989], [-7.7, 6.211, 8.989], [-2.594, 6.211, 8.989], [-0.062, 12.149, 9.319], [5.091, 5.651, 9.313], [-5.114, 5.652, 9.289], [-0.045, 5.655, 9.348], [-2.513, 8.875, 9.322], [2.58, 2.406, 9.338], [2.558, 8.874, 9.313], [-2.506, 2.402, 9.338], [-4.129, 7.556, 10.16], [0.961, 1.086, 10.177], [0.936, 7.564, 10.18], [6.08, 7.557, 10.177], [6.756, 4.33, 10.131], [1.585, 4.338, 10.117], [1.582, 10.823, 10.031], [-3.441, 4.34, 10.092], [-0.968, 9.149, 11.12], [-6.012, 9.095, 11.063], [4.159, 9.081, 10.993], [-0.908, 2.655, 11.131], [8.565, 6.016, 11.131], [3.458, 5.942, 11.058], [-6.707, 5.962, 11.016], [-1.587, 5.952, 11.148], [5.147, 4.62, 11.787], [0.059, 4.626, 12.01], [-0.003, 11.138, 11.782], [-5.065, 4.635, 11.681], [-2.598, 7.853, 12.041], [-7.59, 7.809, 12.099], [2.48, 7.871, 11.99], [7.592, 7.922, 12.048], [-2.519, 10.489, 12.252], [2.675, 3.98, 12.065], [2.65, 10.419, 11.923], [-2.478, 3.951, 12.169], [-0.015, 7.276, 12.272], [-5.135, 7.206, 12.204], [4.959, 7.256, 12.206], [0.026, 0.721, 12.253], [-4.346, 9.225, 12.855], [0.97, 2.712, 12.722], [0.877, 9.398, 12.793], [5.804, 9.294, 12.723], [6.707, 5.986, 12.747], [1.77, 5.937, 12.891], [-8.44, 5.801, 12.719], [-3.465, 5.809, 12.791], [7.136, 9.348, 14.715], [0.311, 12.327, 14.666], [-0.513, 16.503, 14.577], [4.084, 8.761, 14.515], [3.343, 12.929, 14.576], [2.328, 16.998, 14.624], [5.99, 13.57, 14.709], [5.088, 17.645, 14.531], [8.795, 14.057, 14.44], [-2.277, 11.628, 14.688], [1.388, 8.058, 14.705], [-4.165, 13.532, 14.612], [-0.426, 9.943, 14.613], [-1.4, 14.061, 14.578], [3.245, 6.444, 14.596], [2.226, 10.675, 14.476], [1.361, 14.601, 14.614], [5.24, 10.972, 14.38], [4.206, 15.256, 14.441], [7.85, 11.704, 14.673], [7.071, 15.818, 14.701], [10.55, 12.321, 14.618], [-2.778, 13.775, 16.602], [0.949, 10.256, 16.588], [-0.008, 14.383, 16.598], [-5.57, 13.197, 16.603], [3.722, 10.844, 16.505], [2.792, 14.972, 16.57], [6.459, 11.421, 16.595], [5.546, 15.568, 16.59], [9.265, 12.033, 16.631], [-1.828, 9.653, 16.648], [12.058, 12.591, 16.604], [5.558, 9.044, 16.565], [-0.944, 12.018, 16.651], [8.402, 9.669, 16.642], [2.802, 8.493, 16.596], [1.86, 12.628, 16.561], [0.929, 16.745, 16.587], [4.618, 13.196, 16.646], [3.72, 17.337, 16.567], [7.435, 13.807, 16.58], [-3.742, 11.403, 16.607], [10.184, 14.357, 16.604], [6.956, 9.387, 18.604], [0.457, 12.33, 18.604], [-0.472, 16.451, 18.604], [4.171, 8.799, 18.604], [3.242, 12.919, 18.604], [2.314, 17.04, 18.604], [6.028, 13.508, 18.604], [5.099, 17.628, 18.604], [8.813, 14.096, 18.604], [-2.328, 11.742, 18.604], [1.385, 8.21, 18.604], [-4.185, 13.508, 18.604], [-0.472, 9.976, 18.604], [-1.4, 14.096, 18.604], [3.242, 6.444, 18.604], [2.314, 10.565, 18.604], [1.385, 14.685, 18.604], [5.099, 11.153, 18.604], [4.171, 15.274, 18.604], [7.884, 11.742, 18.604], [6.956, 15.862, 18.604], [10.67, 12.33, 18.604], [-2.793, 13.802, 20.625], [0.921, 10.27, 20.625], [-0.007, 14.391, 20.625], [-5.578, 13.213, 20.625], [3.706, 10.859, 20.625], [2.778, 14.979, 20.625], [6.492, 11.448, 20.625], [5.563, 15.568, 20.625], [9.277, 12.036, 20.625], [-1.864, 9.682, 20.625], [12.062, 12.625, 20.625], [5.563, 9.093, 20.625], [-0.936, 12.036, 20.625], [8.349, 9.682, 20.625], [2.778, 8.504, 20.625], [1.85, 12.625, 20.625], [0.921, 16.745, 20.625], [4.635, 13.213, 20.625], [3.706, 17.334, 20.625], [7.42, 13.802, 20.625], [-3.721, 11.448, 20.625], [10.206, 14.391, 20.625]]}, "run_times": ["search of a film's placings with PET-MAD (184 atoms): 104 s on 16 vCPUs (Intel Xeon).", "r²SCAN+rVV10 relaxation of a slab, 5 runs (88 to 184 atoms): 88 to 1,308 s each on 16 vCPUs (AMD EPYC, Intel Xeon)."]}